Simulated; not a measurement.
{"formula": "C18H20CuN2O10S2", "space_group": "P-1", "property": "effective masses", "method": {"name": "r²SCAN+rVV10 without spin–orbit coupling or phonons, as the bare bands' conductivity masses, averaged over each edge's carriers at 300 K", "program": "The DFT code and BoltzTraP2 26.3.1"}, "notes": ["A carrier's mass is the harmonic mean over directions.", "The distance to the next band is the least at one k-point, among the states within 0.1 eV of the edge.", "A density-of-states mass is that of one band with both spins which would hold as many carriers.", "The moments are held in their order, which a real crystal may have lost at 300 K. Another order, even of nearly the same energy, can halve or double a heavy mass.", "Values are capped at 50 mₑ. A heavier mass is only rough, and the interpolation's noise can make it far too light.", "Coordinates of k are in the reciprocal axes of the conventional cell.", "The remaining notes are on the crystal's structure and ground state.", "r²SCAN binds monovalent Cu in oxides too weakly against divalent Cu and the metal, by about 0.1 eV for each Cu atom in our test against measurement. So it makes Cu₂O unstable against CuO and Cu, though the real one is stable.", "Without a U, the gap in r²SCAN+rVV10 of a compound with moments on an open d shell can be several times too narrow.", "r²SCAN+rVV10 can choose the wrong magnetic order, or give one to a crystal that really has none."], "caution": "Some of these results are doubtful; see the notes after them.", "values": {"electron_mass_mₑ": "over 50", "electron_masses_by_direction_mₑ": {"at 17° from the normal to the bc plane": "over 50", "at 23° from b": "over 50", "at 17° from the normal to the ab plane": "over 50"}, "electron_density_of_states_mass_mₑ": 16, "effective_density_of_conduction_states_at_300_K_per_cm3": 1.7e+21, "conduction_bottom_at": "zone-boundary point k = (0.5, 0, 0)", "distance_to_the_next_conduction_band_of_its_spin_eV": 0.17, "distance_to_the_conduction_bottom_of_the_other_spin_eV": 0.15, "hole_mass_mₑ": "over 50", "hole_masses_by_direction_mₑ": {"at 6° from the normal to the bc plane": "over 50", "at 7° from [01−1]": "over 50", "at 25° from the normal to the ac plane": "over 50"}, "hole_density_of_states_mass_mₑ": 17, "effective_density_of_valence_states_at_300_K_per_cm3": 1.7e+21, "valence_top_at": "zone-boundary point k = (0.5, −0.5, 0.5)", "distance_to_the_next_valence_band_of_its_spin_eV": 0.7, "distance_to_the_valence_top_of_the_other_spin_eV": 0.7}, "structure": {"cell": {"a": 6.712, "b": 7.114, "c": 11.715, "alpha": 104.28, "beta": 90.98, "gamma": 110.03}, "sites": [["N", "2i", 0.2641, 0.1545, 0.9462], ["H", "2i", 0.0286, 0.2128, 0.4201], ["H", "2i", 0.0813, 0.6588, 0.8087], ["H", "2i", 0.1315, 0.7742, 0.4601], ["H", "2i", 0.2276, 0.9862, 0.5926], ["H", "2i", 0.2041, 0.6265, 0.0098], ["H", "2i", 0.3538, 0.3506, 0.7119], ["H", "2i", 0.3943, 0.2991, 0.3785], ["H", "2i", 0.4209, 0.0571, 0.376], ["H", "2i", 0.4827, 0.1753, 0.0793], ["H", "2i", 0.4949, 0.2656, 0.5121], ["Cu", "1a", 0, 0, 0], ["C", "2i", 0.0052, 0.8741, 0.2012], ["C", "2i", 0.1335, 0.8218, 0.5561], ["C", "2i", 0.2269, 0.2018, 0.8459], ["C", "2i", 0.2211, 0.5053, 0.2144], ["C", "2i", 0.3641, 0.6743, 0.0526], ["C", "2i", 0.3905, 0.3123, 0.7917], ["C", "2i", 0.4006, 0.625, 0.1569], ["C", "2i", 0.4634, 0.2149, 0.9971], ["C", "2i", 0.4871, 0.2246, 0.4156], ["O", "2i", 0.0572, 0.8314, 0.2897], ["O", "2i", 0.0414, 0.4087, 0.1437], ["O", "2i", 0.1344, 0.9816, 0.1412], ["O", "2i", 0.2648, 0.7623, 0.7543], ["O", "2i", 0.2449, 0.499, 0.3167], ["S", "2i", 0.2467, 0.6728, 0.6198]], "relaxed_in": "r²SCAN+rVV10", "starting_structure": "a measured one from the Crystallography Open Database"}, "ground_state": {"method": "r²SCAN+rVV10", "program": "dft", "energy_above_hull_meV_per_atom": 219, "magnetic_order": "ferromagnetic", "kind_of_order_is_decided_in_this_method": false}, "notes_on_the_results": {"notes": ["Electrons, whose edge lies at the zone-boundary point k = (0.5, 0, 0): 530 mₑ at 17° from the normal to the bc plane, 3200 at 23° from b and 7700 at 17° from the normal to the ab plane, with a harmonic mean of 1300. Their density-of-states mass, that of one band with both spins which would hold as many carriers as all their valleys do, is 16.4 mₑ. At the edge's own wavevector, the next band of its spin lies 0.18 eV higher. Among the states within 0.1 eV of the edge, that vertical distance falls to about 0.17 eV. The other spin's edge lies about 0.15 eV higher.", "Holes, whose edge lies at the zone-boundary point k = (0.5, −0.5, 0.5): 1100 mₑ at 6° from the normal to the bc plane, 3800 at 7° from [01−1] and 9500 at 25° from the normal to the ac plane, with a harmonic mean of 2300. Their density-of-states mass, that of one band with both spins which would hold as many carriers as all their valleys do, is 16.8 mₑ. At the edge's own wavevector, the next band of its spin lies 0.76 eV lower. Among the states within 0.1 eV of the edge, that vertical distance falls to about 0.70 eV. The other spin's edge lies about 0.70 eV lower.", "HSE06 puts the conduction bottom near k = (0.59, −0.36, 0.25), so the electrons' masses may differ from these.", "HSE06 puts the valence top at zone-boundary point k = (0.5, 0, 0), so the holes' masses may differ from these.", "The gap of these bands, 1.86 eV, is well under HSE06's, 3.58, but HSE06 can overstate the gaps of such compounds, so either may be the nearer.", "The remaining notes are on the crystal's structure and ground state.", "Its volume ends 8% smaller than in the measured structure from which it began. The calculation leaves out thermal and zero-point expansion.", "The magnetic order is undecided, since the lowest states are too close to rank with confidence."], "on_the_method": {"known_error": "We have no test on magnets or on crystals of molecules or on bands as narrow as its electrons' and holes', whose masses depend strongly on the functional, and whose real carriers often hop as small polarons."}}, "run_times": {"this_property": ["r²SCAN+rVV10 single point with band energies, 5 runs (53 atoms, 108 k-points, spin-polarised): from 33 s (bands at 2 k-points) to 4.0 min (bands at 320 k-points) on 16 vCPUs, summing to 7.9 min.", "BoltzTraP2, band interpolation and Boltzmann transport (53 atoms, 6 bands, 114 irreducible k-points): 4 s on 4 vCPUs (AMD EPYC).", "Together these used 2.1 vCPU-hours."]}}